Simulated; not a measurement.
{"formula": "Ca2MgH6", "space_group": "P-3m1", "property": "effective masses", "method": {"name": "r²SCAN without spin–orbit coupling or phonons, as the bare bands' conductivity masses, averaged over each edge's carriers at 300 K", "program": "The DFT code and BoltzTraP2 26.3.1", "known_error": "In our tests against HSE06 with spin–orbit coupling, r²SCAN's mean masses were 8% off for the electrons of 12 semiconductors and 13% off for the holes of nine, which were mostly too light."}, "notes": ["A carrier's mass is the harmonic mean over directions.", "The distance to the next band is the least at one k-point, among the states within 0.1 eV of the edge.", "Coordinates of k are in the reciprocal axes of the conventional cell.", "The remaining notes are on the crystal's structure and ground state.", "The gap in r²SCAN is typically 20 to 30% too narrow, by our tests."], "values": {"electron_mass_mₑ": 0.51, "electron_masses_by_direction_mₑ": {"in the ab plane": 0.47, "along c": 0.6}, "electron_density_of_states_mass_mₑ": 1.7, "effective_density_of_conduction_states_at_300_K_per_cm3": 5.5e+19, "conduction_bottom_at": "near k = (0, 0.49, 0.34)", "distance_to_the_next_conduction_band_eV": 0.82, "hole_mass_mₑ": 0.43, "hole_masses_by_direction_mₑ": {"in the ab plane": 0.94, "along c": 0.21}, "hole_density_of_states_mass_mₑ": 0.89, "effective_density_of_valence_states_at_300_K_per_cm3": 2.1e+19, "valence_top_at": "K", "distance_to_the_next_valence_band_eV": 1.01}, "structure": {"cell": {"a": 5.281, "c": 3.854}, "sites": [["Ca", "2d", "1/3", "2/3", 0.2606], ["Mg", "1a", 0, 0, 0], ["H", "6i", 0.1826, 0.8174, 0.7582]], "relaxed_in": "r²SCAN", "starting_structure": "a calculated one from the Alexandria database"}, "ground_state": {"method": "r²SCAN", "program": "dft", "energy_above_hull_meV_per_atom": 42, "magnetic_order": "none"}, "run_times": {"this_property": ["r²SCAN single point with band energies, 3 runs (9 atoms, 150 k-points): from 4 s (bands at 1 k-point) to 9 s (bands at 239 k-points) on 4 vCPUs (Intel Xeon), summing to 22 s.", "r²SCAN single point with band energies, 3 runs (9 atoms, 150 k-points): from 4 s (bands at 279 k-points) to 6 s (bands at 320 k-points) on 16 vCPUs (Intel Xeon), summing to 15 s.", "BoltzTraP2, band interpolation and Boltzmann transport (9 atoms, 4 bands, 563 irreducible k-points): 10 s on 4 vCPUs (AMD EPYC).", "Together these used 6.1 vCPU-minutes."]}}